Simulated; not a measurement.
{"formula": "CrMnSb2", "space_group": "P-3m1", "property": "magnetic ground state among collinear orders", "method": {"name": "r²SCAN", "program": "dft", "known_error": "On metals of V to Ni other than oxides and halides in our tests, it told rightly whether a magnet has a net moment or is an antiferromagnet in 82 of 96, made strong magnets' net moments 14% too large on average, and gave moments to 13 of 22 that have no magnetic order. Its competing phases and elements may have used any of our builds. Put on one zero, their energies agreed within 0.13 meV per atom in nine of ten, but about one magnetic run in fifty ended in another state."}, "notes": ["The moments are spins alone, and a site's is that within a sphere whose radius is about 0.4 of its atom's shortest bond.", "The values with spin–orbit coupling rest on a further run, with no atom moved and the spins started along c. All the others leave it out.", "The polarisation is averaged over about 0.1 eV.", "Moments that are too large can reverse the polarisation's sign, as they do in iron.", "r²SCAN puts the magnetic metals Cr, Fe and Co too low in energy beside many of their compounds, so one that has been made can seem unstable, most of all where that element is among its competing phases.", "In our tests r²SCAN made most magnetic metals' net moments too large, a few by over half. A weak moment can be several times too large, and even a large one may not be real."], "caution": "Some of these results are doubtful; see the notes after them.", "structure": {"cell": {"a": 4.064, "c": 6.058}, "sites": [["Cr", "1a", 0, 0, 0], ["Mn", "1b", 0, 0, 0.5], ["Sb", "2d", "1/3", "2/3", 0.2463]], "relaxed_in": "r²SCAN", "starting_structure": "a calculated one from the Materials Project"}, "values": {"magnetic_order": "ferromagnetic", "kind_of_order_is_decided_in_this_method": true, "net_moment_μB_per_formula_unit": 7.05, "magnetisation_T": 0.95, "site_moments_μB": {"Cr": 3.39, "Mn": 3.95, "Sb": -0.21}, "spin_polarisation_at_fermi_level_percent": 64, "with_spin_orbit": {"sizes_of_spin_moments_μB": {"Cr": 3.4, "Mn": 3.95, "Sb": 0.21}, "net_spin_moment_μB_per_formula_unit": 7.07}, "without_it_on_the_same_k_points": {"sizes_of_spin_moments_μB": {"Cr": 3.39, "Mn": 3.95, "Sb": 0.21}, "net_spin_moment_μB_per_formula_unit": 7.05}, "list_of_orders": [{"order": "parallel spins", "energy_meV_per_magnetic_atom": 0}, {"order": "spins opposed in none of the Cr–Mn pairs at 3.02 Å, 1/3 of the Cr–Cr pairs at 4.07 Å and none at 6.04 Å", "energy_meV_per_magnetic_atom": 76}, {"order": "spins opposed in half of the Cr–Mn pairs at 3.02 Å, none of the Cr–Cr pairs at 4.07 Å and all at 6.04 Å", "energy_meV_per_magnetic_atom": 81}, {"order": "spins opposed in all of the Cr–Mn pairs at 3.02 Å, 2/3 of the Cr–Cr pairs at 4.07 Å and none at 6.04 Å", "energy_meV_per_magnetic_atom": 113}, {"order": "Cr opposed to Mn (spins opposed in all of the Cr–Mn pairs at 3.02 Å, none of the Cr–Cr pairs at 4.07 Å and none at 6.04 Å)", "energy_meV_per_magnetic_atom": 128}]}, "ground_state": {"method": "r²SCAN", "program": "dft", "energy_above_hull_meV_per_atom": 5}, "notes_on_the_results": {"notes": ["By their coarse meshes of k-points, the list's energies can be several meV off.", "This is the lowest state found from ten collinear starts. The list's distances and energies, per Cr or Mn atom, are from rougher runs with fewer k-points, on the structure relaxed from parallel spins. With the two compared states relaxed and with the full k-points, the best other state (spins opposed in half of the Cr–Mn pairs at 3.02 Å, none of Cr–Cr at 4.07 Å and all at 6.04 Å) lies 53 meV per Cr or Mn atom higher. The list leaves out further states, from +93 up.", "The best other state, which lay at +81 meV per Cr or Mn atom in the rougher runs, has relaxed into a structure that differs from the ground state's by a strain of up to 5.2% and shifts of up to 0.05 Å. A start with parallel spins that is relaxed from there reaches no clearly lower form."]}}